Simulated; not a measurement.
{"formula": "Ca6Sb2AsP", "space_group": "P2_1/c", "property": "point defect", "of": {"defect": "La on Ca's site", "site": ["Ca", "4e", 0.1357, 0.1926, 0.4413]}, "method": {"name": "HSE06 supercell at one k-point, with the atoms held where r²SCAN+rVV10 left them after a search in PBEsol, and corrected for its size", "program": "VASP 6.6.1, with our DFT code for the band gap and the permittivities, and pydefect 0.10.1 for the correction"}, "notes": ["Only the nearest neighbours are listed, so longer bonds may be left out.", "The remaining notes are on the crystal's structure and ground state.", "The gap in r²SCAN+rVV10 is typically 20 to 30% too narrow, by our tests."], "caution": "Some of these results are doubtful; see the notes after them.", "values": {"host_band_gap_eV": 1.69, "stable_charges": null, "transition_levels": [{"charges": "+1/0", "above_valence_band_eV": null, "below_conduction_band_eV": null}]}, "structure": {"cell": {"a": 7.446, "b": 7.862, "c": 12.933, "beta": 125.13}, "sites": [["Ca", "4e", 0.1357, 0.1926, 0.4413], ["Ca", "4e", 0.251, 0.6976, 0.4402], ["Ca", "4e", 0.3712, 0.0525, 0.2526], ["Sb", "4e", 0.2296, 0.0696, 0.7498], ["As", "2a", 0, 0, 0], ["P", "2d", 0.5, 0, 0.5]], "relaxed_in": "r²SCAN+rVV10", "starting_structure": "a calculated one from the Alexandria database"}, "ground_state": {"method": "r²SCAN+rVV10", "program": "our DFT code", "energy_above_hull_meV_per_atom": 13, "magnetic_order": "none"}, "notes_on_the_results": {"notes": ["Charges from +1 to −1 were calculated, in a supercell of 60 atoms whose images lie 10.8 Å apart. There, at one mean-value k-point, away from Γ, VASP relaxed twelve defect structures with PBEsol, and then, with r²SCAN+rVV10, the best at each charge that the defect held. A relaxation stops, often at its first step in the second functional, once it is predicted to gain under 4 meV more in the first or 8 meV in the second, and that gain is counted. One that runs out of steps may have up to 50 meV left. The size correction (after Kumagai and Oba) uses a static permittivity of 16 to 28 by axis. Of three sites it is on the one that is lowest at a charge of +1, by 0.01 and 0.13 eV in PBEsol. Its other charges were started only there, and on another site its levels may differ.", "VASP then ran HSE06 on four of the defect's structures and on the perfect cell, with the atoms held. Those are the states that were stable in r²SCAN or might become so, with any other spin that lay lowest in PBEsol but that neither of the two could hold, and the hybrid hasn't tested any other charge. The valence-band top is the perfect cell's highest level, moved by r²SCAN's step from its k-point to the true top, and the gap of 1.7 eV is HSE06's by our DFT code. These values leave out spin–orbit coupling, which narrows the ground state's gap by 0.07 eV.", "The study in r²SCAN has these doubts. At a charge of 0 the electron settles on La, whose empty 4f levels r²SCAN puts too low, so that charge's energy and levels aren't settled. The hybrid ran only on its structures, so a level beside a charge of 0 isn't settled here either.", "As the Fermi level rises through the gap, the defect's charge seems to go from +1 to 0. (+1/0) isn't settled, and came out 1.65 eV above the valence-band top and 0.05 eV below the conduction-band bottom. No negative state was found to be stable in the gap (though the crossing (0/−1) lies only 0.33 eV inside the conduction band).", "Counting from the valence-band top, the study from r²SCAN+rVV10's energies, in the same gap, has (+1/0) at 1.53 eV. Not all of that study's levels are settled.", "At a charge of +1, it has 1 P at 2.83 Å, 1 As at 2.92 Å and 3 Sb at 3.16 to 3.55 Å, where Ca had 1 P at 2.80 Å, 1 As at 2.88 Å and 2 Sb at 3.17 to 3.48 Å. At a charge of 0, with one unpaired electron and 40% of the atoms' spin on one La, it has 1 P at 2.89 Å, 1 As at 2.94 Å and 3 Sb at 3.21 to 3.57 Å, where Ca had 1 P at 2.80 Å, 1 As at 2.88 Å and 3 Sb at 3.17 to 3.76 Å.", "Where La has a partly filled d or f shell, its levels are less sure, since its structures and spins come from semilocal functionals, and a hybrid too can misplace such a shell. At a charge of −1 the extra electrons spread widely from each of the search's usual starting structures that settled in PBEsol, whose conduction band lies too low. So four distorted starting structures were relaxed again at a k-point where that band lies 0.10 eV higher. None gave a settled structure with those electrons localised in the gap. A DX centre isn't ruled out."], "on_the_method": {"known_error": "Twenty donors' levels were 0.13 eV from measured ones on average, but the eight deeper than 0.1 eV were 0.3 off and the worst 1.2."}}, "run_times": {"this_property": ["Our DFT code, r²SCAN single point (20 atoms, 18 k-points): 20 s on 4 vCPUs (AMD EPYC).", "Our DFT code, r²SCAN single point (20 atoms, 72 k-points): 15 s on 16 vCPUs (AMD EPYC).", "Our DFT code, r²SCAN single point with band energies (20 atoms, 18 k-points, bands at 53 k-points): 15 s on 16 vCPUs (AMD EPYC).", "Our DFT code, r²SCAN single point with band energies (20 atoms, 18 k-points, bands at 5 k-points): 20 s on 4 vCPUs (AMD EPYC).", "Our DFT code, HSE06 single point (20 atoms, 24 k-points): 3.8 min on 32 vCPUs (AMD EPYC).", "Our DFT code, r²SCAN single point with band energies (20 atoms, 36 k-points, bands at 4 k-points): 11 s on 16 vCPUs (AMD EPYC).", "Our DFT code, r²SCAN DFPT Γ-point phonons, permittivity and Born charges with their ground state (20 atoms, 36 k-points, further k-points of its own for the field's response): 3.1 min on 16 vCPUs (Intel Xeon).", "pydefect, finite-size charge corrections, 20 runs: 2 to 5 s each on 4 vCPUs (AMD EPYC), summing to 61 s.", "Its runs, timed or not, include those on the perfect crystal, and the semilocal search for the defect's structures."]}}